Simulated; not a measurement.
{"formula": "Ni3VSeS3", "space_group": "R3m", "property": "band gap", "method": {"name": "HSE06, without phonons or spin–orbit coupling", "program": "dft", "known_error": "In our tests on 44 magnetic insulators of 3d metals, HSE06 missed the measured gap, mostly an edge of absorption, by 0.7 eV on average, and was usually too wide."}, "notes": ["The least direct gap is taken within one spin.", "HSE06 can open a false gap in a magnetic chalcogenide, pnictide or intermetallic compound of V, Cr, Fe, Co or Ni that is really a metal, or make a real gap far too wide: in one of our tests three times the measured one.", "Coordinates of k are in the reciprocal axes of the conventional cell.", "The remaining notes are on the crystal's structure and ground state.", "Without a U, r²SCAN can turn an insulating sulfide or selenide with moments into a metal, as r²SCAN did GaV₄S₈ in our tests, though most such metals had no gap in HSE06 either.", "r²SCAN can give a metal moments that are too large, or that the real one lacks, and can choose the wrong order."], "caution": "Some of these results are doubtful; see the notes after them.", "structure": {"cell": {"a": 7.516, "c": 9.056}, "sites": [["Ni", "9b", 0.1628, 0.8372, 0], ["V", "3a", 0, 0, 0.1708], ["Se", "3a", 0, 0, 0.4281], ["S", "9b", 0.1748, 0.8252, 0.7542]], "relaxed_in": "r²SCAN", "starting_structure": "a calculated one from the Open Quantum Materials Database"}, "values": {"band_gap_eV": 1.37, "gap_type": "between opposite spins", "valence_top_at": "zone-boundary point k = (0, 1, 0.5)", "conduction_bottom_at": "zone-boundary point k = (0.5, 0.5, 0)", "least_direct_gap_eV": 1.67, "least_direct_gap_at": "zone-boundary point k = (0.5, 0, 0.5)", "sizes_of_the_largest_moments_within_atomic_spheres_μB": {"Ni": 0.96, "V": 0.26}}, "ground_state": {"method": "r²SCAN", "program": "dft", "energy_above_hull_meV_per_atom": 12, "band_gap_eV": 0.0, "magnetic_order": "ferromagnetic"}, "notes_on_the_results": {"notes": ["The valence top is in the majority spin, and the conduction bottom in the other.", "HSE06's state is the lower of two that were found with the d or f orbitals filled differently, by 14 meV per atom.", "The structure was relaxed as a metal's, since r²SCAN leaves it no gap."]}, "run_times": {"this_property": ["HSE06 single point with band energies, 3 runs (8 atoms, 108 k-points, spin-polarised): from 85 s (bands at 9 k-points) to 1.9 min (bands at 12 k-points) on 16 vCPUs (AMD EPYC), summing to 4.9 min.", "PBEsol+U single point, 2 runs (8 atoms, 3×3×3 k-mesh, spin-polarised): 8 to 9 s each on 4 vCPUs (AMD EPYC).", "PBEsol+U search for the lowest filling of the orbitals (8 atoms, 3×3×3 k-mesh, spin-polarised, light settings): 86 s on 4 vCPUs (AMD EPYC).", "Together these used 85 vCPU-minutes."]}}